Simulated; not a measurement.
{"formula": "Ca4Te2SeS", "space_group": "P2/m", "property": "lattice thermal conductivity", "of": {"temperature_K": 300}, "method": {"name": "the phonons' Boltzmann equation with three-phonon, four-phonon and isotope scattering, and wave-like tunnelling between branches, on forces from r²SCAN+rVV10", "program": "The DFT code, phono3py 4.13 and FourPhonon 1.3, with our own scripts for the force constants", "known_error": "In our test of r²SCAN near 300 K on 44 crystals that are bonded in three dimensions, it lay typically 13% above single crystals' measured values and 50% above polycrystals', and one in ten was off by a factor of 2."}, "notes": ["Te and Se are ordered here on sites with like surroundings, over which a real sample may mix them at random. The conductivity is the ordered model's. Scattering by disorder is left out, so the disordered alloy's may be several times lower, above all where it mixes unlike masses.", "The conductivity is a mean over directions, for the perfect lattice as it is at 0 K, whether or not that survives to this temperature.", "The force constants were fitted to the forces in 178 randomly displaced supercells, with Born charges found by perturbation theory with r²SCAN.", "The strongest bonds set the cubic forces' share, which says little of a loosely held atom.", "The carriers' medians are weighted by the heat that each mode carries, and that of the free path needn't be the product of the other two. These medians follow whichever modes still carry the heat, so more scattering can raise them.", "Branches are counted from the lowest at each wavevector.", "The phonons' mesh has 1,377 wavevectors, and a listed mode's share of the heat is that of all its equivalent wavevectors together. The modes nearest Γ also stand for the longer waves that the mesh misses, so their shares, and those of the lowest frequencies, depend on the mesh.", "Tunnelling between branches is in the conductivity, and is left out of the shares of the heat and of the medians.", "An element's sites are numbered in the order in which the structure lists them.", "Wavevectors q are in the reciprocal axes of the conventional cell.", "The values leave out spin–orbit coupling.", "The remaining notes are on the crystal's structure and ground state.", "The gap in r²SCAN+rVV10 is typically 20 to 30% too narrow, by our tests.", "With spin–orbit coupling a gap in r²SCAN+rVV10 is usually too narrow, so it needn't be nearer the real one than the gap without."], "values": {"conductivity_W_per_m_K": 5.9, "conductivity_by_axis_W_per_m_K": {"a": 5.8, "b": 6.1, "c": 5.9}, "isotopically_pure_conductivity_W_per_m_K": 6.1, "conductivity_in_100_nm_grains_W_per_m_K": 3.2, "conductivity_by_axis_within_one_100_nm_grain_W_per_m_K": {"a": 3.1, "b": 3.4, "c": 3.0}, "frequency_below_which_heat_is_carried_in_100_nm_grains_cm-1": {"50%": 65, "90%": 148}, "percent_of_heat_by_the_lowest_three_branches_in_100_nm_grains": 64, "lattice_thermal_diffusivity_mm2_per_s": 4.2, "isochoric_heat_capacity_MJ_per_m3_K": 1.41, "heat_carriers": {"median_free_path_nm": 68, "median_speed_km_per_s": 2.4, "median_lifetime_ps": 26, "percent_of_heat_capacity_that_carries_half_the_heat": 0.88}, "frequency_below_which_heat_is_carried_cm-1": {"50%": 44, "90%": 113}, "percent_of_heat_by_frequency_cm-1": {"0 to 20": 18, "20 to 40": 27, "40 to 60": 21, "60 to 80": 15, "80 to 100": 7, "100 to 120": 4, "120 to 140": 2, "140 to 160": 1, "over 160": 5}, "percent_of_heat_by_branch": {"1": 44, "2": 18, "3": 18, "4": 3, "5": 3, "6": 1, "7 to 24": 13}, "modes_that_carry_the_most_heat": [{"branch": 1, "at": "q = (0, 1/17, 0)", "equivalent_wavevectors": 2, "frequency_cm-1": 12, "speed_km_per_s": 2.6, "lifetime_ps": 770, "percent_of_heat": 4.0}, {"branch": 1, "at": "q = (0, 1/17, 1/9)", "equivalent_wavevectors": 4, "frequency_cm-1": 18, "speed_km_per_s": 2.5, "lifetime_ps": 410, "percent_of_heat": 3.7}, {"branch": 1, "at": "q = (1/9, 0, −1/9)", "equivalent_wavevectors": 2, "frequency_cm-1": 15, "speed_km_per_s": 2.5, "lifetime_ps": 620, "percent_of_heat": 3.4}, {"branch": 1, "at": "q = (1/9, 1/17, 0)", "equivalent_wavevectors": 4, "frequency_cm-1": 18, "speed_km_per_s": 2.5, "lifetime_ps": 320, "percent_of_heat": 3.0}, {"branch": 2, "at": "q = (1/9, 0, −1/9)", "equivalent_wavevectors": 2, "frequency_cm-1": 16, "speed_km_per_s": 2.5, "lifetime_ps": 500, "percent_of_heat": 2.8}, {"branch": 3, "at": "q = (0, 0, 1/9)", "equivalent_wavevectors": 2, "frequency_cm-1": 24, "speed_km_per_s": 4.5, "lifetime_ps": 130, "percent_of_heat": 2.4}, {"branch": 3, "at": "q = (1/9, 0, 0)", "equivalent_wavevectors": 2, "frequency_cm-1": 24, "speed_km_per_s": 4.5, "lifetime_ps": 130, "percent_of_heat": 2.3}, {"branch": 1, "at": "q = (1/9, 1/17, 1/9)", "equivalent_wavevectors": 4, "frequency_cm-1": 24, "speed_km_per_s": 2.4, "lifetime_ps": 280, "percent_of_heat": 1.9}], "heat_capacity_weighted_anharmonic_linewidth_percent_of_frequency": 1.3, "cubic_forces_at_classical_thermal_displacements_percent_of_harmonic": 18, "four_phonon_percent_of_heat_carrying_phonons_scattering": 7, "tunnelling_percent_of_conductivity": 2}, "structure": {"cell": {"a": 7.418, "b": 4.283, "c": 7.459, "beta": 109.35}, "sites": [["Ca", "2m", 0.2477, 0, 0.7303], ["Ca", "2n", 0.2614, 0.5, 0.272], ["Te", "1a", 0, 0, 0], ["Te", "1e", 0.5, 0.5, 0], ["Se", "1f", 0, 0.5, 0.5], ["S", "1g", 0.5, 0, 0.5]], "relaxed_in": "r²SCAN+rVV10", "starting_structure": "a calculated one from the Alexandria database"}, "ground_state": {"method": "r²SCAN+rVV10", "program": "dft", "energy_above_hull_meV_per_atom": 40, "magnetic_order": "none"}, "notes_on_the_results": {"notes": ["The conductivity would be 9% higher without four-phonon scattering, and 1% lower in the relaxation-time approximation.", "Our own correction for the longest sound waves, which phono3py's mesh samples poorly, gives 12% of the conductivity.", "The grains' walls are taken to scatter every phonon. The conductivity in grains includes 0.14 W/(m K) of tunnelling, which was calculated again with the walls' scattering added to the modes' widths. The values by axis within one grain include tunnelling.", "By the fitted force constants, the lowest optical mode at Γ is 72 cm⁻¹, with 66% of its kinetic energy on Te (38% on Te1 and 27% on Te2) and 24% on Ca (14% on Ca2); and the lowest mode of the waves that double the cell, at q = (1/2, 0, 1/2), is 54 cm⁻¹, with 50% of its kinetic energy on Te (50% on Te2), 25% on Ca (25% on Ca1) and 25% on Se. A mode can be low because its atoms are heavy, so these shares needn't show which atom is held most loosely.", "A separate calculation of its harmonic spectrum, by frozen waves, found no imaginary mode at its own wavevectors."]}, "run_times": {"this_property": ["Drawing of randomly displaced supercells: 1 s on 4 vCPUs (AMD EPYC).", "r²SCAN+rVV10 single point, 156 runs: from 6 s (24 atoms, 12 k-points) to 20 s (40 atoms, 2×2×2 k-mesh) on 16 vCPUs, summing to 30 min.", "r²SCAN+rVV10 single point, 26 runs (24 atoms): from 11 s (8 k-points) to 22 s (2×2×2 k-mesh) on 4 vCPUs (AMD EPYC), summing to 6.8 min.", "r²SCAN DFPT permittivity and Born charges with their ground state (8 atoms, 80 k-points, further k-points of its own for the field's response): 26 s on 16 vCPUs (AMD EPYC).", "phono3py and FourPhonon, phonon Boltzmann transport with three-phonon scattering and randomly sampled four-phonon processes, after a fit of force constants to given forces (8 atoms, 1,377 three-phonon q-points): 5.6 min on 16 vCPUs (AMD EPYC).", "Together these used 10 vCPU-hours."]}}